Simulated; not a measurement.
{"series": "A molecule breaks one of a surface atom's bonds (the etchant: HF; the surface: Si₀.₅Ge₀.₅(100)-(2×1), with one H on each dimer atom; the site: 2; the bond: to *Si (a back bond); the atom's end groups: F₃; the atom's bonds to the solid: 1; the earlier steps: 2 × HF)", "what_changes": "the proton's relay", "about": "These values are gathered from the members' own records, and the series may have further members that aren't given here. A pair of members is compared in the methods that have both. The methods disagree on it if two put it in opposite orders, each by more than any stated margin, and it's otherwise too close to tell if one is within that margin. Signs are counted likewise. A percentage is null where the mean size is within the margin. Agreement between methods doesn't show that they're right.", "quantities": [{"quantity": "the barrier from the lowest earlier minimum on the surface to the saddle, in eV", "methods_and_checks": ["Plane-wave PAW DFT on slabs in the DFT code, with no zero-point terms. A learned potential proposed the structures, r²SCAN+rVV10 converged them, and any other method is a single point on those. Where 17 saddles from the same search were set against experiments, mostly for small molecules on silicon and metals, r²SCAN+rVV10's energy from the gas was off by 0.38 eV on average (70% of their mean size), and too low in 16. Against seven measured activation energies of eliminations from silanes, halodisilanes and germanes in the gas, r²SCAN+rVV10 with zero-point terms was off by 0.18 eV on average (8%), and missed our mark on the changes between like reactions (0.28 eV off, or about 100% of their mean size). On those molecules ωB97M-V (7%) and CCSD(T) (5%) met our marks. The highest step of one atom's removal didn't predict the measured activation energies of eight whole etches of Si and SiO₂, and missed our mark. Three of those, all by halogens or their atoms, had a stage for which no path to a stable product was found, and the other five were off by 0.8 eV on average (about 80%). RPBE has no dispersion term, so can put a state that dispersion binds, as it does a large adsorbed molecule, far too high. The methods' agreement is therefore also counted without it. A value “on a cluster” is a hybrid's on the slab, corrected to the named method on a cluster that is cut from it, and so isn't independent of that hybrid's."], "members": [{"member": "H₂O", "note": "Its own record lists a doubt. Earlier steps left its group in a pit, and the value includes the relief of any strain there.", "r²SCAN+rVV10": 1.17, "CCSD(T) on a cluster": 1.52, "HSE06-D3(BJ)": 1.27, "rev-vdW-DF2": 1.21, "RPBE": 1.56, "ωB97M-V": 1.41}, {"member": "none", "note": "Its own record lists a doubt. Earlier steps left its group in a pit, and the value includes the relief of any strain there.", "r²SCAN+rVV10": 1.49, "CCSD(T) on a cluster": 1.87, "HSE06-D3(BJ)": 1.67, "rev-vdW-DF2": 1.5, "RPBE": 1.63, "ωB97M-V": 1.73}], "agreement": {"margin": 0.03, "all methods but CCSD(T) on a cluster and RPBE": {"on_each_member's_sign": {"agree": 2, "disagree": 0}, "on_each_pair's_order": {"agree": 1, "disagree": 0}}, "all methods": {"on_each_member's_sign": {"agree": 2, "disagree": 0}, "on_each_pair's_order": {"agree": 1, "disagree": 0}}, "HSE06-D3(BJ) against r²SCAN+rVV10": {"on_each_member's_sign": {"agree": 2, "disagree": 0}, "on_each_pair's_order": {"agree": 1, "disagree": 0}, "mean_difference": 0.14, "mean_absolute_difference_as_percent_of_the_mean_size": 10.5, "mean_absolute_difference_in_changes_between_members_as_percent_of_their_mean_size": 25.0}, "rev-vdW-DF2 against r²SCAN+rVV10": {"on_each_member's_sign": {"agree": 2, "disagree": 0}, "on_each_pair's_order": {"agree": 1, "disagree": 0}, "mean_difference": 0.025, "mean_absolute_difference_as_percent_of_the_mean_size": 1.9, "mean_absolute_difference_in_changes_between_members_as_percent_of_their_mean_size": 9.4}, "ωB97M-V against r²SCAN+rVV10": {"on_each_member's_sign": {"agree": 2, "disagree": 0}, "on_each_pair's_order": {"agree": 1, "disagree": 0}, "mean_difference": 0.24, "mean_absolute_difference_as_percent_of_the_mean_size": 18.0, "mean_absolute_difference_in_changes_between_members_as_percent_of_their_mean_size": 0.0}, "CCSD(T) on a cluster against r²SCAN+rVV10": {"on_each_member's_sign": {"agree": 2, "disagree": 0}, "on_each_pair's_order": {"agree": 1, "disagree": 0}, "mean_difference": 0.365, "mean_absolute_difference_as_percent_of_the_mean_size": 27.4, "mean_absolute_difference_in_changes_between_members_as_percent_of_their_mean_size": 9.4}, "RPBE against r²SCAN+rVV10": {"on_each_member's_sign": {"agree": 2, "disagree": 0}, "on_each_pair's_order": {"agree": 1, "disagree": 0}, "mean_difference": 0.265, "mean_absolute_difference_as_percent_of_the_mean_size": 19.9, "mean_absolute_difference_in_changes_between_members_as_percent_of_their_mean_size": 78.1}}}, {"quantity": "the largest rise on the whole way from the reactants to the products, any desorption included, in eV", "methods_and_checks": ["Plane-wave PAW DFT on slabs in the DFT code, with no zero-point terms. A learned potential proposed the structures, r²SCAN+rVV10 converged them, and any other method is a single point on those. Where 17 saddles from the same search were set against experiments, mostly for small molecules on silicon and metals, r²SCAN+rVV10's energy from the gas was off by 0.38 eV on average (70% of their mean size), and too low in 16. Against seven measured activation energies of eliminations from silanes, halodisilanes and germanes in the gas, r²SCAN+rVV10 with zero-point terms was off by 0.18 eV on average (8%), and missed our mark on the changes between like reactions (0.28 eV off, or about 100% of their mean size). On those molecules ωB97M-V (7%) and CCSD(T) (5%) met our marks. The highest step of one atom's removal didn't predict the measured activation energies of eight whole etches of Si and SiO₂, and missed our mark. Three of those, all by halogens or their atoms, had a stage for which no path to a stable product was found, and the other five were off by 0.8 eV on average (about 80%). RPBE has no dispersion term, so can put a state that dispersion binds, as it does a large adsorbed molecule, far too high. The methods' agreement is therefore also counted without it. A value “on a cluster” is a hybrid's on the slab, corrected to the named method on a cluster that is cut from it, and so isn't independent of that hybrid's."], "members": [{"member": "H₂O", "note": "Its own record lists a doubt. Earlier steps left its group in a pit, and the value includes the relief of any strain there.", "r²SCAN+rVV10": 1.17, "CCSD(T) on a cluster": 1.52, "HSE06-D3(BJ)": 1.27, "rev-vdW-DF2": 1.21, "RPBE": 1.56, "ωB97M-V": 1.41}, {"member": "none", "note": "Its own record lists a doubt. Earlier steps left its group in a pit, and the value includes the relief of any strain there.", "r²SCAN+rVV10": 1.49, "CCSD(T) on a cluster": 1.87, "HSE06-D3(BJ)": 1.67, "rev-vdW-DF2": 1.5, "RPBE": 1.63, "ωB97M-V": 1.73}], "agreement": {"margin": 0.03, "all methods but CCSD(T) on a cluster and RPBE": {"on_each_member's_sign": {"agree": 2, "disagree": 0}, "on_each_pair's_order": {"agree": 1, "disagree": 0}}, "all methods": {"on_each_member's_sign": {"agree": 2, "disagree": 0}, "on_each_pair's_order": {"agree": 1, "disagree": 0}}, "HSE06-D3(BJ) against r²SCAN+rVV10": {"on_each_member's_sign": {"agree": 2, "disagree": 0}, "on_each_pair's_order": {"agree": 1, "disagree": 0}, "mean_difference": 0.14, "mean_absolute_difference_as_percent_of_the_mean_size": 10.5, "mean_absolute_difference_in_changes_between_members_as_percent_of_their_mean_size": 25.0}, "rev-vdW-DF2 against r²SCAN+rVV10": {"on_each_member's_sign": {"agree": 2, "disagree": 0}, "on_each_pair's_order": {"agree": 1, "disagree": 0}, "mean_difference": 0.025, "mean_absolute_difference_as_percent_of_the_mean_size": 1.9, "mean_absolute_difference_in_changes_between_members_as_percent_of_their_mean_size": 9.4}, "ωB97M-V against r²SCAN+rVV10": {"on_each_member's_sign": {"agree": 2, "disagree": 0}, "on_each_pair's_order": {"agree": 1, "disagree": 0}, "mean_difference": 0.24, "mean_absolute_difference_as_percent_of_the_mean_size": 18.0, "mean_absolute_difference_in_changes_between_members_as_percent_of_their_mean_size": 0.0}, "CCSD(T) on a cluster against r²SCAN+rVV10": {"on_each_member's_sign": {"agree": 2, "disagree": 0}, "on_each_pair's_order": {"agree": 1, "disagree": 0}, "mean_difference": 0.365, "mean_absolute_difference_as_percent_of_the_mean_size": 27.4, "mean_absolute_difference_in_changes_between_members_as_percent_of_their_mean_size": 9.4}, "RPBE against r²SCAN+rVV10": {"on_each_member's_sign": {"agree": 2, "disagree": 0}, "on_each_pair's_order": {"agree": 1, "disagree": 0}, "mean_difference": 0.265, "mean_absolute_difference_as_percent_of_the_mean_size": 19.9, "mean_absolute_difference_in_changes_between_members_as_percent_of_their_mean_size": 78.1}}}, {"quantity": "the saddle's energy from the gas, in eV", "methods_and_checks": ["Plane-wave PAW DFT on slabs in the DFT code, with no zero-point terms. A learned potential proposed the structures, r²SCAN+rVV10 converged them, and any other method is a single point on those. Where 17 saddles from the same search were set against experiments, mostly for small molecules on silicon and metals, r²SCAN+rVV10's energy from the gas was off by 0.38 eV on average (70% of their mean size), and too low in 16. Against seven measured activation energies of eliminations from silanes, halodisilanes and germanes in the gas, r²SCAN+rVV10 with zero-point terms was off by 0.18 eV on average (8%), and missed our mark on the changes between like reactions (0.28 eV off, or about 100% of their mean size). On those molecules ωB97M-V (7%) and CCSD(T) (5%) met our marks. The highest step of one atom's removal didn't predict the measured activation energies of eight whole etches of Si and SiO₂, and missed our mark. Three of those, all by halogens or their atoms, had a stage for which no path to a stable product was found, and the other five were off by 0.8 eV on average (about 80%). RPBE has no dispersion term, so can put a state that dispersion binds, as it does a large adsorbed molecule, far too high. The methods' agreement is therefore also counted without it. A value “on a cluster” is a hybrid's on the slab, corrected to the named method on a cluster that is cut from it, and so isn't independent of that hybrid's."], "members": [{"member": "H₂O", "note": "Its own record lists a doubt. Earlier steps left its group in a pit, and the value includes the relief of any strain there.", "r²SCAN+rVV10": 0.37, "CCSD(T) on a cluster": 0.82, "HSE06-D3(BJ)": 0.56, "rev-vdW-DF2": 0.51, "RPBE": 1.27, "ωB97M-V": 0.69}, {"member": "none", "note": "Its own record lists a doubt. Earlier steps left its group in a pit, and the value includes the relief of any strain there.", "r²SCAN+rVV10": 1.18, "CCSD(T) on a cluster": 1.59, "HSE06-D3(BJ)": 1.43, "rev-vdW-DF2": 1.24, "RPBE": 1.6, "ωB97M-V": 1.45}], "agreement": {"margin": 0.03, "all methods but CCSD(T) on a cluster and RPBE": {"on_each_member's_sign": {"agree": 2, "disagree": 0}, "on_each_pair's_order": {"agree": 1, "disagree": 0}}, "all methods": {"on_each_member's_sign": {"agree": 2, "disagree": 0}, "on_each_pair's_order": {"agree": 1, "disagree": 0}}, "HSE06-D3(BJ) against r²SCAN+rVV10": {"on_each_member's_sign": {"agree": 2, "disagree": 0}, "on_each_pair's_order": {"agree": 1, "disagree": 0}, "mean_difference": 0.22, "mean_absolute_difference_as_percent_of_the_mean_size": 28.4, "mean_absolute_difference_in_changes_between_members_as_percent_of_their_mean_size": 7.4}, "rev-vdW-DF2 against r²SCAN+rVV10": {"on_each_member's_sign": {"agree": 2, "disagree": 0}, "on_each_pair's_order": {"agree": 1, "disagree": 0}, "mean_difference": 0.1, "mean_absolute_difference_as_percent_of_the_mean_size": 12.9, "mean_absolute_difference_in_changes_between_members_as_percent_of_their_mean_size": 9.9}, "ωB97M-V against r²SCAN+rVV10": {"on_each_member's_sign": {"agree": 2, "disagree": 0}, "on_each_pair's_order": {"agree": 1, "disagree": 0}, "mean_difference": 0.295, "mean_absolute_difference_as_percent_of_the_mean_size": 38.1, "mean_absolute_difference_in_changes_between_members_as_percent_of_their_mean_size": 6.2}, "CCSD(T) on a cluster against r²SCAN+rVV10": {"on_each_member's_sign": {"agree": 2, "disagree": 0}, "on_each_pair's_order": {"agree": 1, "disagree": 0}, "mean_difference": 0.43, "mean_absolute_difference_as_percent_of_the_mean_size": 55.5, "mean_absolute_difference_in_changes_between_members_as_percent_of_their_mean_size": 4.9}, "RPBE against r²SCAN+rVV10": {"on_each_member's_sign": {"agree": 2, "disagree": 0}, "on_each_pair's_order": {"agree": 1, "disagree": 0}, "mean_difference": 0.66, "mean_absolute_difference_as_percent_of_the_mean_size": 85.2, "mean_absolute_difference_in_changes_between_members_as_percent_of_their_mean_size": 59.3}}}, {"quantity": "the adsorption energy, in eV", "methods_and_checks": ["Plane-wave PAW DFT on slabs in the DFT code, with no zero-point terms. A learned potential proposed the structures, r²SCAN+rVV10 converged them, and any other method is a single point on those. Where 17 saddles from the same search were set against experiments, mostly for small molecules on silicon and metals, r²SCAN+rVV10's energy from the gas was off by 0.38 eV on average (70% of their mean size), and too low in 16. Against seven measured activation energies of eliminations from silanes, halodisilanes and germanes in the gas, r²SCAN+rVV10 with zero-point terms was off by 0.18 eV on average (8%), and missed our mark on the changes between like reactions (0.28 eV off, or about 100% of their mean size). On those molecules ωB97M-V (7%) and CCSD(T) (5%) met our marks. The highest step of one atom's removal didn't predict the measured activation energies of eight whole etches of Si and SiO₂, and missed our mark. Three of those, all by halogens or their atoms, had a stage for which no path to a stable product was found, and the other five were off by 0.8 eV on average (about 80%). RPBE has no dispersion term, so can put a state that dispersion binds, as it does a large adsorbed molecule, far too high. The methods' agreement is therefore also counted without it. A value “on a cluster” is a hybrid's on the slab, corrected to the named method on a cluster that is cut from it, and so isn't independent of that hybrid's."], "members": [{"member": "H₂O", "note": "Its own record lists a doubt. Earlier steps left its group in a pit, and the value includes the relief of any strain there.", "r²SCAN+rVV10": -0.8, "CCSD(T) on a cluster": -0.7, "HSE06-D3(BJ)": -0.71, "rev-vdW-DF2": -0.7, "RPBE": -0.29, "ωB97M-V": -0.72}, {"member": "none", "note": "Its own record lists a doubt. Earlier steps left its group in a pit, and the value includes the relief of any strain there.", "r²SCAN+rVV10": -0.31, "CCSD(T) on a cluster": -0.28, "HSE06-D3(BJ)": -0.25, "rev-vdW-DF2": -0.25, "RPBE": -0.02, "ωB97M-V": -0.28}], "agreement": {"margin": 0.03, "all methods but CCSD(T) on a cluster and RPBE": {"on_each_member's_sign": {"agree": 2, "disagree": 0}, "on_each_pair's_order": {"agree": 1, "disagree": 0}}, "all methods": {"on_each_member's_sign": {"agree": 1, "disagree": 0, "too_close_to_tell": 1}, "on_each_pair's_order": {"agree": 1, "disagree": 0}}, "HSE06-D3(BJ) against r²SCAN+rVV10": {"on_each_member's_sign": {"agree": 2, "disagree": 0}, "on_each_pair's_order": {"agree": 1, "disagree": 0}, "mean_difference": 0.075, "mean_absolute_difference_as_percent_of_the_mean_size": 13.5, "mean_absolute_difference_in_changes_between_members_as_percent_of_their_mean_size": 6.1}, "rev-vdW-DF2 against r²SCAN+rVV10": {"on_each_member's_sign": {"agree": 2, "disagree": 0}, "on_each_pair's_order": {"agree": 1, "disagree": 0}, "mean_difference": 0.08, "mean_absolute_difference_as_percent_of_the_mean_size": 14.4, "mean_absolute_difference_in_changes_between_members_as_percent_of_their_mean_size": 8.2}, "ωB97M-V against r²SCAN+rVV10": {"on_each_member's_sign": {"agree": 2, "disagree": 0}, "on_each_pair's_order": {"agree": 1, "disagree": 0}, "mean_difference": 0.055, "mean_absolute_difference_as_percent_of_the_mean_size": 9.9, "mean_absolute_difference_in_changes_between_members_as_percent_of_their_mean_size": 10.2}, "CCSD(T) on a cluster against r²SCAN+rVV10": {"on_each_member's_sign": {"agree": 2, "disagree": 0}, "on_each_pair's_order": {"agree": 1, "disagree": 0}, "mean_difference": 0.065, "mean_absolute_difference_as_percent_of_the_mean_size": 11.7, "mean_absolute_difference_in_changes_between_members_as_percent_of_their_mean_size": 14.3}, "RPBE against r²SCAN+rVV10": {"on_each_member's_sign": {"agree": 1, "disagree": 0, "too_close_to_tell": 1}, "on_each_pair's_order": {"agree": 1, "disagree": 0}, "mean_difference": 0.4, "mean_absolute_difference_as_percent_of_the_mean_size": 72.1, "mean_absolute_difference_in_changes_between_members_as_percent_of_their_mean_size": 44.9}}}, {"quantity": "the reaction energy, in eV", "methods_and_checks": ["Plane-wave PAW DFT on slabs in the DFT code, with no zero-point terms. A learned potential proposed the structures, r²SCAN+rVV10 converged them, and any other method is a single point on those. Where 17 saddles from the same search were set against experiments, mostly for small molecules on silicon and metals, r²SCAN+rVV10's energy from the gas was off by 0.38 eV on average (70% of their mean size), and too low in 16. Against seven measured activation energies of eliminations from silanes, halodisilanes and germanes in the gas, r²SCAN+rVV10 with zero-point terms was off by 0.18 eV on average (8%), and missed our mark on the changes between like reactions (0.28 eV off, or about 100% of their mean size). On those molecules ωB97M-V (7%) and CCSD(T) (5%) met our marks. The highest step of one atom's removal didn't predict the measured activation energies of eight whole etches of Si and SiO₂, and missed our mark. Three of those, all by halogens or their atoms, had a stage for which no path to a stable product was found, and the other five were off by 0.8 eV on average (about 80%). RPBE has no dispersion term, so can put a state that dispersion binds, as it does a large adsorbed molecule, far too high. The methods' agreement is therefore also counted without it. A value “on a cluster” is a hybrid's on the slab, corrected to the named method on a cluster that is cut from it, and so isn't independent of that hybrid's. A relay comes back unchanged, so it can't change this energy. Any differences here only show which forms of the surface and the product each case's search found."], "members": [{"member": "H₂O", "note": "Its own record lists a doubt. Earlier steps left its group in a pit, and the value includes the relief of any strain there.", "r²SCAN+rVV10": -1.52, "CCSD(T) on a cluster": -1.58, "HSE06-D3(BJ)": -1.32, "rev-vdW-DF2": -1.42, "RPBE": -1.86, "ωB97M-V": -1.5}, {"member": "none", "note": "Its own record lists a doubt. Earlier steps left its group in a pit, and the value includes the relief of any strain there.", "r²SCAN+rVV10": -1.52, "CCSD(T) on a cluster": -1.58, "HSE06-D3(BJ)": -1.32, "rev-vdW-DF2": -1.42, "RPBE": -1.86, "ωB97M-V": -1.5}], "agreement": {"margin": 0.03, "all methods but CCSD(T) on a cluster and RPBE": {"on_each_member's_sign": {"agree": 2, "disagree": 0}, "on_each_pair's_order": {"agree": 0, "disagree": 0, "too_close_to_tell": 1}}, "all methods": {"on_each_member's_sign": {"agree": 2, "disagree": 0}, "on_each_pair's_order": {"agree": 0, "disagree": 0, "too_close_to_tell": 1}}, "HSE06-D3(BJ) against r²SCAN+rVV10": {"on_each_member's_sign": {"agree": 2, "disagree": 0}, "on_each_pair's_order": {"agree": 0, "disagree": 0, "too_close_to_tell": 1}, "mean_difference": 0.2, "mean_absolute_difference_as_percent_of_the_mean_size": 13.2, "mean_absolute_difference_in_changes_between_members_as_percent_of_their_mean_size": null}, "rev-vdW-DF2 against r²SCAN+rVV10": {"on_each_member's_sign": {"agree": 2, "disagree": 0}, "on_each_pair's_order": {"agree": 0, "disagree": 0, "too_close_to_tell": 1}, "mean_difference": 0.1, "mean_absolute_difference_as_percent_of_the_mean_size": 6.6, "mean_absolute_difference_in_changes_between_members_as_percent_of_their_mean_size": null}, "ωB97M-V against r²SCAN+rVV10": {"on_each_member's_sign": {"agree": 2, "disagree": 0}, "on_each_pair's_order": {"agree": 0, "disagree": 0, "too_close_to_tell": 1}, "mean_difference": 0.02, "mean_absolute_difference_as_percent_of_the_mean_size": 1.3, "mean_absolute_difference_in_changes_between_members_as_percent_of_their_mean_size": null}, "CCSD(T) on a cluster against r²SCAN+rVV10": {"on_each_member's_sign": {"agree": 2, "disagree": 0}, "on_each_pair's_order": {"agree": 0, "disagree": 0, "too_close_to_tell": 1}, "mean_difference": -0.06, "mean_absolute_difference_as_percent_of_the_mean_size": 3.9, "mean_absolute_difference_in_changes_between_members_as_percent_of_their_mean_size": null}, "RPBE against r²SCAN+rVV10": {"on_each_member's_sign": {"agree": 2, "disagree": 0}, "on_each_pair's_order": {"agree": 0, "disagree": 0, "too_close_to_tell": 1}, "mean_difference": -0.34, "mean_absolute_difference_as_percent_of_the_mean_size": 22.4, "mean_absolute_difference_in_changes_between_members_as_percent_of_their_mean_size": null}}}]}